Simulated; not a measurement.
{"formula": "CuV6O15", "space_group": "P1", "property": "band gap and magnetic moments under pressure", "method": {"name": "r²SCAN+U (U = 1 eV on V), from cells of slightly less and more volume with the shape and atoms relaxed, at 0 K", "program": "dft", "known_error": "In our tests of r²SCAN on nine mostly stiff crystals without moments, the gap's dE/d ln V was on average 1.0 eV from the measured one and its dE/dP 7 meV per GPa, though a soft crystal's error per GPa can be many times that, and those tests say nothing of a magnet's slopes."}, "notes": ["The remaining notes are on the crystal's structure and ground state.", "r²SCAN binds monovalent Cu in oxides too weakly against divalent Cu and the metal, by about 0.1 eV for each Cu atom in our test against measurement. So it makes Cu₂O unstable against CuO and Cu, though the real one is stable.", "r²SCAN+U can choose the wrong magnetic order, or give one to a crystal that really has none.", "A U can give moments to a compound with one d electron that really has none, as it does the metal SrVO₃, and VO₂, whose ions really pair."], "caution": "The crystal's structure or ground state is in some doubt; see the notes after the results.", "values": {"gap_slope_with_pressure_meV_per_GPa": null, "gap_slope_with_log_volume_eV": null, "least_direct_gap_slope_with_log_volume_eV": null, "log_moment_slope_with_log_volume": null, "hydrostatic_bulk_modulus_GPa": null}, "structure": {"cell": {"a": 7.199, "b": 7.858, "c": 10.101, "alpha": 106.66, "beta": 90.17, "gamma": 103.11}, "sites": [["Cu", "1a", 0.0036, -0.0113, 0.0072], ["Cu", "1a", 0.4682, 0.1244, 0.7134], ["V", "1a", 0.1053, 0.4148, 0.2491], ["V", "1a", 0.1327, 0.4994, 0.9384], ["V", "1a", 0.2192, 0.8644, 0.2363], ["V", "1a", 0.3355, 0.3198, 0.4763], ["V", "1a", 0.414, 0.6646, 0.7562], ["V", "1a", 0.4407, 0.7455, 0.4403], ["V", "1a", 0.6031, 0.4037, 0.2443], ["V", "1a", 0.6277, 0.5116, 0.9421], ["V", "1a", 0.7201, 0.8578, 0.2346], ["V", "1a", 0.8309, 0.3109, 0.4659], ["V", "1a", 0.9146, 0.6457, 0.7519], ["V", "1a", 0.9428, 0.7552, 0.4477], ["O", "1a", -0.0023, 0.949, 0.5572], ["O", "1a", 0.0622, 0.2145, 0.1386], ["O", "1a", 0.0843, 0.3464, 0.4267], ["O", "1a", 0.095, 0.2857, 0.8849], ["O", "1a", 0.1417, 0.5518, 0.1242], ["O", "1a", 0.1473, 0.5817, 0.7691], ["O", "1a", 0.1725, 0.7008, 0.3913], ["O", "1a", 0.1969, 0.8777, 0.0788], ["O", "1a", 0.2738, 0.0808, 0.3433], ["O", "1a", 0.3441, 0.2766, 0.6238], ["O", "1a", 0.3677, 0.456, 0.3007], ["O", "1a", 0.3976, 0.5835, 0.9271], ["O", "1a", 0.4036, 0.5996, 0.5714], ["O", "1a", 0.4534, 0.8814, 0.8021], ["O", "1a", 0.4578, 0.81, 0.2622], ["O", "1a", 0.4842, 0.9455, 0.5533], ["O", "1a", 0.5465, 0.2088, 0.1373], ["O", "1a", 0.5568, 0.2922, 0.8818], ["O", "1a", 0.5961, 0.3451, 0.4219], ["O", "1a", 0.6402, 0.5534, 0.1257], ["O", "1a", 0.6522, 0.6006, 0.7765], ["O", "1a", 0.6879, 0.709, 0.3958], ["O", "1a", 0.75, 0.8732, 0.0774], ["O", "1a", 0.7735, 0.0784, 0.3439], ["O", "1a", 0.8141, 0.2856, 0.6165], ["O", "1a", 0.8636, 0.4439, 0.2888], ["O", "1a", 0.8917, 0.5533, 0.9169], ["O", "1a", 0.9028, 0.6007, 0.5674], ["O", "1a", 0.9563, 0.8126, 0.2704], ["O", "1a", 0.9769, 0.865, 0.8168]], "relaxed_in": "r²SCAN+U (U = 1 eV on V)", "starting_structure": "a calculated one from the Alexandria database"}, "ground_state": {"method": "r²SCAN+U", "program": "dft", "energy_above_hull_meV_per_atom": 17, "band_gap_eV": 0.22, "magnetic_order": "ferromagnetic", "kind_of_order_is_decided_in_this_method": false}, "notes_on_the_results": {"notes": ["Under pressure the structure rearranges, with atoms moving by up to 0.14 Å, so the numbers that follow may be far off, and don't count as results. With 1% less and more volume (steps of 0.01 in ln V), and the shape and atoms relaxed, in the same magnetic order, the pressure changes by +0.50 and −0.33 GPa, which is a bulk modulus of 41.5 GPa. Each 1% of volume changes a by −0.04%, b by 0.94% and c by 0.32%, and the angles too. The r²SCAN+U gap changes by −83 meV when squeezed and by +33 meV when stretched. Those make no single slope, as the bottom of the conduction bands moves to another k-point when stretched. The squeezed side alone gives a dE/d ln V of 8.32 eV and the stretched side 3.34, and neither counts as a result. The least direct gap is given no slope, since the cell folds the bands of a smaller one. The integral of the spin density's size, which is 0.08 μB per atom, changes by +5.47% when squeezed and by −1.64% when stretched. Those make no single slope, as where the spin state changes. The squeezed side alone gives a d ln m/d ln V of −5.47 and the stretched side −1.64, and neither counts as a result.", "The remaining notes are on the crystal's structure and ground state.", "The magnetic order is undecided, since the lowest states are too close to rank with confidence."]}, "run_times": {"this_property": ["r²SCAN+U relaxation in a fixed cell, 11 runs (44 atoms, 72 k-points, spin-polarised): from 3.4 min (6 steps) to 11 min (8 steps) on 16 vCPUs, summing to 87 min.", "r²SCAN+U single point with band energies, 3 runs (44 atoms, 72 k-points, spin-polarised): from 2.2 min (bands at 155 k-points) to 3.5 min (bands at 154 k-points) on 16 vCPUs (AMD EPYC), summing to 9.0 min.", "Together these used 26 vCPU-hours."]}}